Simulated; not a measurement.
{"material": "amorphous Nb₂Zr₂O₉ on monolayer WSe₂", "family": "amorphous insulators on monolayer channels", "design": {"channel": "WSe2", "host": "Zr", "guest": "Nb", "share": 0.5, "nitrogen": 0}, "what": "one periodic stack of amorphous Nb₂Zr₂O₉ and monolayer WSe₂, with two interfaces", "formula": "Nb18W12Zr18H8O85Se24", "method": "A stack is periodic, with one perfect trigonal prismatic sheet of 12 formula units between the two faces of a film of the insulator. The film was melted and quenched alone by the learned potential PET-MAD, with every mass set to 25 u, and four hydrogens on each face, which extra anions balance (two H₂O in an oxide). Restraints kept it within 21 Å, the anions apart, and each hydrogen on an anion near its face. That potential, with D3's dispersion, laid the sheet on the film and set the stack's height. Then r²SCAN+rVV10 relaxed its atoms for up to about eight steps at Γ, and r²SCAN at one other k-point lined up the sheet and the film's middle by the potentials at their atoms. The insulator's edges are medians over 6 cells of the glass alone, which PET-MAD quenched and r²SCAN relaxed. They are from PBE0 with 1/ε∞ of exact exchange, in one snapshot of PET-MAD's zero-point and 300 K vibrations. The sheet is cut from the 2H crystal, as r²SCAN+rVV10 relaxes that. Its edges are the free sheet's in HSE06, each moved as spin–orbit coupling moves r²SCAN's. The code is our DFT code, but for the crystal, the spin–orbit shifts and the glass's ε∞, which are VASP's.", "check_against_measurements": {"summary": "This method failed its check, against 20 barriers for holes by photoemission on MoS₂ and WS₂ of one or more layers. A change of insulator was 1.31 eV off (root mean square), where 0.5 was allowed and predicting no change gives 1.28. The values were 1.0 eV off, and the worst, one each of TiO₂ and ZnO, 2.5 eV. Three changes of channel on silica were 0.95 eV off, against 0.57. Six conduction edges by internal photoemission were from 0.4 eV too low to 1.4 eV too high. These figures are from before hydrogen was tethered to the anions in the melt. The channel's gap, which the barrier for electrons subtracts, is unchecked, as are the density, the permittivity and the bonds.", "properties": {}}, "caveats": ["The barriers rest on the dipoles of the film's faces, which the potential and the assumed amount of hydrogen set, and the standard errors leave that out. The potential feels no long-range field, and nothing keeps a film unpolarised. So a stack's barriers are for the film's middle, between faces whose own can differ by 2 eV. An insulator that is grown on a sheet may meet it quite differently, and its screening of the sheet's gap isn't included.", "A stack has a gap if r²SCAN gives it over 0.3 eV at its one k-point. The others are averaged in, and the mean is unsound if they are the majority.", "By our own rule, a cell is partly crystallised if its cations' strongest Bragg peak is over half a perfect crystal's. Glassy ones have 0.15 to 0.4 of it, and some lie between.", "The hybrid's gaps of these glasses can miss those of real films by about 2 eV either way. Silica's is 9.9 eV against a measured 8.9 (Afanas'ev and Stesmans, 2000).", "The quick quench leaves defects in some films, such as molecules of water, or silicon with under four anions."], "this_stack": {"electron_barrier_ev": 0.13, "hole_barrier_ev": 3.451, "r2scan_gap_at_one_k_point_ev": 1.325}, "mean_of_all_stacks": {"electron_barrier_ev": 0.132, "hole_barrier_ev": 3.449, "percent_with_a_gap": 100.0}, "partly_crystallised": false, "strongest_bragg_peak_of_the_cations": 0.267, "closest_pair_across_without_hydrogen": {"atoms": "Se–O", "angstrom": 3.06}, "hydrogens_on_no_anion": 0, "oxygens_with_two_or_more_hydrogens": 1, "quench_ps": 13.8, "structure_from_learned_potential": {"lattice_angstrom": [[11.424, 0.0, 0.0], [-5.712, 9.894, 0.0], [0.0, 0.0, 25.446]], "sites_fractional": [["W", 0.1655, 0.6804, 0.0696], ["Se", 0.8327, 0.347, 0.0037], ["Se", 0.8325, 0.3482, 0.135], ["W", 0.3325, 0.0146, 0.0695], ["Se", 0.0005, 0.6817, 0.0039], ["Se", 0.999, 0.6804, 0.1346], ["W", 0.1663, 0.1815, 0.0691], ["Se", 0.8333, 0.8485, 0.0041], ["Se", 0.8321, 0.8477, 0.1344], ["W", 0.3323, 0.5139, 0.0688], ["Se", 0.9985, 0.1803, 0.004], ["Se", 0.9997, 0.181, 0.1348], ["W", 0.498, 0.8469, 0.0697], ["Se", 0.1648, 0.5133, 0.0043], ["Se", 0.166, 0.5135, 0.1348], ["W", 0.4996, 0.3487, 0.0685], ["Se", 0.1661, 0.0141, 0.0041], ["Se", 0.1659, 0.015, 0.1346], ["W", 0.6659, 0.6818, 0.0688], ["Se", 0.3324, 0.3475, 0.0032], ["Se", 0.3335, 0.3482, 0.1339], ["W", 0.8326, 0.0147, 0.0696], ["Se", 0.4991, 0.682, 0.0036], ["Se", 0.4982, 0.6799, 0.134], ["W", 0.6663, 0.1825, 0.0696], ["Se", 0.3321, 0.8474, 0.0043], ["Se", 0.3315, 0.8475, 0.1351], ["W", 0.8338, 0.5144, 0.0688], ["Se", 0.4992, 0.1807, 0.0038], ["Se", 0.4994, 0.1833, 0.1338], ["W", 0.9995, 0.8476, 0.0695], ["Se", 0.6671, 0.5154, 0.0034], ["Se", 0.6669, 0.5153, 0.1335], ["W", 0.9984, 0.347, 0.0695], ["Se", 0.6644, 0.0145, 0.0054], ["Se", 0.6657, 0.0149, 0.1347], ["O", 0.3064, 0.998, 0.4406], ["O", 0.9878, 0.036, 0.6907], ["O", 0.8692, 0.7191, 0.2435], ["Nb", 0.3662, 0.5954, 0.5626], ["Zr", 0.0985, 0.2262, 0.7326], ["Nb", 0.3748, 0.533, 0.7853], ["Zr", 0.1645, 0.2096, 0.3186], ["O", 0.3096, 0.496, 0.4156], ["O", 0.8178, 0.2364, 0.3221], ["Nb", 0.8505, 0.1478, 0.5399], ["O", 0.206, 0.0812, 0.6041], ["O", 0.9512, 0.334, 0.5519], ["O", 0.0737, 0.3904, 0.703], ["Zr", 0.6659, 0.4112, 0.3978], ["O", 0.4287, 0.0821, 0.5341], ["Zr", 0.8684, 0.8689, 0.7407], ["O", 0.7224, 0.9565, 0.5622], ["O", 0.1003, 0.6605, 0.7048], ["O", 0.5847, 0.5264, 0.4152], ["O", 0.4583, 0.8751, 0.4618], ["Nb", 0.2611, 0.6491, 0.6958], ["O", 0.2628, 0.1948, 0.7331], ["O", 0.6775, 0.9647, 0.6761], ["Zr", 0.0405, 0.1007, 0.4524], ["O", 0.6836, 0.1367, 0.5238], ["O", 0.9801, 0.9119, 0.4322], ["O", 0.5, 0.2824, 0.4513], ["Nb", 0.2884, 0.5694, 0.3556], ["O", 0.348, 0.0154, 0.6925], ["O", 0.2091, 0.4117, 0.3153], ["Zr", 0.5868, 0.8907, 0.4074], ["O", 0.3972, 0.3209, 0.5365], ["O", 0.4511, 0.2449, 0.6304], ["Nb", 0.8767, 0.3217, 0.7257], ["O", 0.0364, 0.0108, 0.2937], ["O", 0.5573, 0.2137, 0.3568], ["Zr", 0.4066, 0.4083, 0.4601], ["O", 0.5045, 0.9207, 0.7793], ["O", 0.2232, 0.2408, 0.4591], ["Zr", 0.3127, 0.8195, 0.8232], ["Nb", 0.6345, 0.1134, 0.3148], ["Zr", 0.6641, 0.3072, 0.6392], ["O", 0.3921, 0.5802, 0.7108], ["O", 0.3039, 0.2096, 0.3644], ["Nb", 0.3642, 0.081, 0.3776], ["Zr", 0.8788, 0.2457, 0.3978], ["O", 0.8434, 0.5891, 0.4306], ["O", 0.7128, 0.7473, 0.6848], ["O", 0.7373, 0.8745, 0.7858], ["O", 0.8362, 0.6815, 0.7634], ["O", 0.6266, 0.2099, 0.2548], ["O", 0.3354, 0.7084, 0.2804], ["Nb", 0.001, 0.8325, 0.2947], ["O", 0.3014, 0.6883, 0.5296], ["Zr", 0.5728, 0.5521, 0.6935], ["Zr", 0.5993, 0.8578, 0.8382], ["O", 0.2263, 0.9606, 0.3322], ["Nb", 0.3334, 0.3052, 0.6017], ["O", 0.0929, 0.7292, 0.819], ["O", 0.2277, 0.4038, 0.566], ["O", 0.3664, 0.0574, 0.2372], ["O", 0.6715, 0.3578, 0.561], ["O", 0.1204, 0.803, 0.2532], ["Zr", 0.0646, 0.3694, 0.6177], ["Zr", 0.6944, 0.6032, 0.2783], ["O", 0.2163, 0.3695, 0.7924], ["O", 0.4433, 0.868, 0.8776], ["O", 0.2098, 0.6479, 0.8848], ["O", 0.7973, 0.7657, 0.3334], ["Zr", 0.5404, 0.0047, 0.7066], ["O", 0.1599, 0.2597, 0.6473], ["O", 0.2616, 0.8688, 0.5824], ["O", 0.894, 0.1546, 0.4671], ["Nb", 0.0286, 0.6316, 0.4102], ["O", 0.6744, 0.4596, 0.6767], ["O", 0.0045, 0.7377, 0.3572], ["O", 0.2796, 0.6534, 0.7763], ["Nb", 0.0219, 0.0549, 0.6123], ["O", 0.684, 0.0923, 0.4003], ["O", 0.545, 0.4278, 0.2461], ["O", 0.7393, 0.9514, 0.8917], ["O", 0.5934, 0.7037, 0.2506], ["O", 0.6776, 0.2135, 0.7164], ["Nb", 0.231, 0.0223, 0.7431], ["Nb", 0.9896, 0.6634, 0.7611], ["O", 0.7042, 0.8316, 0.4371], ["O", 0.7387, 0.318, 0.4505], ["O", 0.51, 0.4917, 0.7671], ["O", 0.5211, 0.7253, 0.6065], ["O", 0.1246, 0.7289, 0.4676], ["O", 0.5466, 0.0862, 0.6285], ["O", 0.4599, 0.5682, 0.5103], ["O", 0.8697, 0.359, 0.6503], ["Nb", 0.5292, 0.8009, 0.2844], ["Zr", 0.3074, 0.8659, 0.4998], ["Zr", 0.8086, 0.7496, 0.4096], ["O", 0.9055, 0.194, 0.7573], ["Nb", 0.6066, 0.2441, 0.504], ["Nb", 0.3666, 0.0404, 0.6061], ["O", 0.3022, 0.9911, 0.8026], ["O", 0.8779, 0.8803, 0.609], ["O", 0.0628, 0.8628, 0.7312], ["Zr", 0.312, 0.8875, 0.2785], ["O", 0.4728, 0.6525, 0.841], ["O", 0.0067, 0.0897, 0.5373], ["O", 0.0335, 0.0451, 0.7868], ["O", 0.4437, 0.9644, 0.3467], ["O", 0.5208, 0.9498, 0.2527], ["O", 0.906, 0.4655, 0.7694], ["O", 0.4827, 0.7133, 0.3563], ["O", 0.2215, 0.5699, 0.6281], ["O", 0.4487, 0.4761, 0.6293], ["O", 0.1937, 0.6584, 0.3708], ["O", 0.9194, 0.153, 0.616], ["O", 0.2659, 0.235, 0.2516], ["O", 0.6673, 0.9486, 0.3247], ["O", 0.7282, 0.4912, 0.3279], ["O", 0.389, 0.8169, 0.6797], ["Nb", 0.6928, 0.861, 0.6233], ["O", 0.9783, 0.4484, 0.406], ["O", 0.0171, 0.1832, 0.38], ["H", 0.535, 0.1589, 0.2392], ["H", 0.5637, 0.3556, 0.254], ["H", 0.3173, 0.107, 0.2409], ["H", 0.356, 0.3141, 0.247], ["H", 0.2753, 0.6304, 0.9017], ["H", 0.0165, 0.0564, 0.823], ["H", 0.1338, 0.5632, 0.8739], ["H", 0.7276, 0.9862, 0.9246]]}, "structure_after_r2scan": {"lattice_angstrom": [[11.424, 0.0, 0.0], [-5.712, 9.894, 0.0], [0.0, 0.0, 25.446]], "sites_fractional": [["W", 0.1865, 0.732, 0.0703], ["Se", 0.8538, 0.3986, 0.0048], ["Se", 0.8527, 0.3986, 0.1366], ["W", 0.3534, 0.0644, 0.0707], ["Se", 0.02, 0.732, 0.0045], ["Se", 0.0201, 0.7309, 0.1361], ["W", 0.1868, 0.2319, 0.071], ["Se", 0.8543, 0.8988, 0.005], ["Se", 0.8534, 0.8986, 0.1366], ["W", 0.3542, 0.5648, 0.0708], ["Se", 0.0202, 0.2314, 0.0052], ["Se", 0.02, 0.2314, 0.1369], ["W", 0.5189, 0.8977, 0.0702], ["Se", 0.1867, 0.564, 0.0061], ["Se", 0.1867, 0.5651, 0.1363], ["W", 0.5197, 0.3989, 0.0702], ["Se", 0.1867, 0.065, 0.0054], ["Se", 0.1864, 0.064, 0.1364], ["W", 0.6871, 0.7331, 0.0704], ["Se", 0.3526, 0.398, 0.0048], ["Se", 0.354, 0.3989, 0.1366], ["W", 0.8541, 0.0649, 0.0708], ["Se", 0.5197, 0.7315, 0.0047], ["Se", 0.52, 0.7328, 0.136], ["W", 0.6869, 0.233, 0.0704], ["Se", 0.3529, 0.8985, 0.0045], ["Se", 0.3526, 0.8965, 0.136], ["W", 0.854, 0.5653, 0.0702], ["Se", 0.5194, 0.2317, 0.0047], ["Se", 0.5204, 0.2332, 0.1354], ["W", 0.0196, 0.8977, 0.0708], ["Se", 0.6869, 0.566, 0.0047], ["Se", 0.6872, 0.566, 0.1353], ["W", 0.0188, 0.3971, 0.071], ["Se", 0.6868, 0.0658, 0.0057], ["Se", 0.6862, 0.0652, 0.136], ["O", 0.2997, 0.9868, 0.4388], ["O", 0.9788, 0.0116, 0.6878], ["O", 0.8612, 0.7199, 0.2428], ["Nb", 0.3612, 0.5742, 0.5589], ["Zr", 0.0963, 0.2067, 0.7296], ["Nb", 0.3612, 0.5116, 0.7848], ["Zr", 0.191, 0.1922, 0.3204], ["O", 0.3039, 0.4675, 0.4169], ["O", 0.8282, 0.2069, 0.3128], ["Nb", 0.8384, 0.1372, 0.5365], ["O", 0.1932, 0.0622, 0.5967], ["O", 0.9438, 0.32, 0.552], ["O", 0.0668, 0.3696, 0.7002], ["Zr", 0.6885, 0.4065, 0.3992], ["O", 0.4149, 0.0591, 0.5374], ["Zr", 0.8537, 0.8447, 0.7392], ["O", 0.7079, 0.9466, 0.5612], ["O", 0.0882, 0.6347, 0.7022], ["O", 0.5949, 0.514, 0.4186], ["O", 0.4561, 0.8773, 0.4624], ["Nb", 0.2464, 0.6221, 0.6925], ["O", 0.2552, 0.1684, 0.7298], ["O", 0.6657, 0.9407, 0.6752], ["Zr", 0.0338, 0.0851, 0.4539], ["O", 0.6739, 0.1329, 0.5228], ["O", 0.9605, 0.8945, 0.434], ["O", 0.4968, 0.2506, 0.4443], ["Nb", 0.2882, 0.5446, 0.3574], ["O", 0.3266, 0.9823, 0.6924], ["O", 0.2269, 0.3967, 0.3142], ["Zr", 0.5818, 0.8956, 0.4074], ["O", 0.4311, 0.3073, 0.5327], ["O", 0.4294, 0.2174, 0.6309], ["Nb", 0.8665, 0.2935, 0.7259], ["O", 0.0279, 0.0081, 0.2932], ["O", 0.5811, 0.2216, 0.3542], ["Zr", 0.4001, 0.3748, 0.454], ["O", 0.4886, 0.8894, 0.7785], ["O", 0.2206, 0.2081, 0.469], ["Zr", 0.2975, 0.7909, 0.8223], ["Nb", 0.6412, 0.11, 0.3111], ["Zr", 0.6454, 0.2805, 0.6468], ["O", 0.3727, 0.549, 0.708], ["O", 0.3406, 0.2509, 0.3755], ["Nb", 0.3902, 0.1041, 0.3856], ["Zr", 0.8932, 0.2372, 0.3882], ["O", 0.8523, 0.6008, 0.4312], ["O", 0.7035, 0.7275, 0.6826], ["O", 0.7277, 0.8553, 0.7857], ["O", 0.8233, 0.6595, 0.7636], ["O", 0.6382, 0.2119, 0.2522], ["O", 0.3245, 0.7206, 0.2857], ["Nb", 0.9864, 0.8307, 0.294], ["O", 0.3058, 0.6773, 0.5272], ["Zr", 0.5559, 0.534, 0.6911], ["Zr", 0.5878, 0.8368, 0.8392], ["O", 0.2557, 0.0297, 0.3303], ["Nb", 0.3288, 0.2835, 0.5929], ["O", 0.0763, 0.7028, 0.8158], ["O", 0.2217, 0.3757, 0.5619], ["O", 0.3814, 0.0681, 0.2341], ["O", 0.6646, 0.3443, 0.5735], ["O", 0.1255, 0.827, 0.2563], ["Zr", 0.0594, 0.3476, 0.6162], ["Zr", 0.6876, 0.5927, 0.2776], ["O", 0.2071, 0.3426, 0.79], ["O", 0.4266, 0.8412, 0.8766], ["O", 0.1896, 0.6096, 0.878], ["O", 0.8012, 0.7582, 0.3365], ["Zr", 0.526, 0.9754, 0.7067], ["O", 0.1526, 0.2363, 0.6442], ["O", 0.242, 0.8434, 0.5815], ["O", 0.8958, 0.1562, 0.4644], ["Nb", 0.0197, 0.6241, 0.4043], ["O", 0.6513, 0.4322, 0.6832], ["O", 0.038, 0.7492, 0.3537], ["O", 0.268, 0.6287, 0.7726], ["Nb", 0.0109, 0.036, 0.6103], ["O", 0.6977, 0.1018, 0.3984], ["O", 0.5593, 0.4142, 0.2448], ["O", 0.7222, 0.9379, 0.8929], ["O", 0.5671, 0.6768, 0.2594], ["O", 0.6668, 0.1826, 0.7202], ["Nb", 0.2107, 0.993, 0.7438], ["Nb", 0.973, 0.6364, 0.7586], ["O", 0.6892, 0.8285, 0.4397], ["O", 0.736, 0.3534, 0.4721], ["O", 0.4999, 0.4776, 0.7653], ["O", 0.5184, 0.6981, 0.603], ["O", 0.1261, 0.7124, 0.4612], ["O", 0.5303, 0.0625, 0.6312], ["O", 0.4456, 0.5376, 0.5068], ["O", 0.8534, 0.3324, 0.653], ["Nb", 0.5126, 0.7917, 0.2865], ["Zr", 0.2979, 0.8531, 0.4988], ["Zr", 0.7835, 0.7342, 0.4135], ["O", 0.9037, 0.1676, 0.7543], ["Nb", 0.5936, 0.2445, 0.5128], ["Nb", 0.3473, 0.0117, 0.6082], ["O", 0.286, 0.9627, 0.8021], ["O", 0.8641, 0.8612, 0.6051], ["O", 0.0463, 0.8332, 0.7266], ["Zr", 0.3147, 0.9109, 0.2815], ["O", 0.4618, 0.6317, 0.839], ["O", 0.9869, 0.0693, 0.5356], ["O", 0.0343, 0.0177, 0.7835], ["O", 0.4451, 0.9728, 0.3507], ["O", 0.5214, 0.9533, 0.2562], ["O", 0.8953, 0.4396, 0.768], ["O", 0.4717, 0.7095, 0.3601], ["O", 0.2152, 0.5471, 0.6232], ["O", 0.4355, 0.4486, 0.6248], ["O", 0.1572, 0.586, 0.3732], ["O", 0.9095, 0.135, 0.6142], ["O", 0.2917, 0.2373, 0.2542], ["O", 0.6568, 0.9355, 0.3265], ["O", 0.7394, 0.5011, 0.3302], ["O", 0.379, 0.7895, 0.6767], ["Nb", 0.6845, 0.8445, 0.6199], ["O", 0.904, 0.42, 0.3935], ["O", 0.0372, 0.1786, 0.3811], ["H", 0.5477, 0.1607, 0.2351], ["H", 0.585, 0.3461, 0.252], ["H", 0.3371, 0.1234, 0.2375], ["H", 0.3816, 0.317, 0.2481], ["H", 0.2216, 0.6163, 0.9139], ["H", 0.0257, 0.0321, 0.8203], ["H", 0.0921, 0.5581, 0.8783], ["H", 0.7125, 0.9776, 0.9248]]}, "definitions": "The barrier for holes is the channel's valence edge less the insulator's, and that for electrons is the insulator's conduction edge less the channel's. By our own rule, the glass's valence edge passes over one filled level for every 20 anions, which in oxides usually puts it 0.2 to 0.7 eV under the highest, and with nitrogen can put it further. Its conduction edge passes over up to as many empty levels that are spread over fewer than ten atoms.", "run_times": ["r²SCAN and HSE06 on the channel in our DFT code, 2 runs (3 to 12 atoms): 24 to 45 s each on 16 vCPUs (AMD EPYC, Intel Xeon).", "melt, quench and vibrations of the glass with PET-MAD, 6 runs (104 atoms): 1,375 to 3,407 s each on 4 vCPUs (AMD EPYC).", "r²SCAN relaxation of the glass in our DFT code, 6 runs (104 atoms): 131 to 710 s each on 16 vCPUs (AMD EPYC, Intel Xeon).", "levels of the glass in our DFT code, once with HSE06 and twice with dielectric-dependent PBE0, 6 runs (104 atoms): 234 to 483 s each on 16 vCPUs (AMD EPYC, Intel Xeon).", "melt and quench of the film with PET-MAD, 16 runs (129 atoms): 1,500 to 3,827 s each on 4 vCPUs (AMD EPYC, Intel Xeon).", "relaxation of the sheet on the film with PET-MAD and D3, 16 runs (165 atoms): 243 to 749 s each on 4 vCPUs (AMD EPYC, Intel Xeon).", "r²SCAN+rVV10 relaxation of the stack in our DFT code, 16 runs (165 atoms): 70 to 288 s each on 16 vCPUs (AMD EPYC, Intel Xeon)."]}